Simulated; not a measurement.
{"material": "amorphous SiO₂/largely crystalline HfO₂ with an oxide layer of 50% Gd and 50% Tm", "family": "dipole layers between amorphous silica and largely crystalline hafnia", "design": {"dopant": "Tm", "codopant": "Gd", "share": 50}, "added_cations_1e14_per_cm2": {"Gd": 3.63, "Tm": 3.63}, "method": "Learned potentials made this structure. NEP89 quenched the two films, and PET-MAD relaxed them, and then, with every mass set to 25 u, melted the middle of the stack at 5000 K, held it at 3200 K for 4.5 ps, cooled it to 1400 K in 9 ps and then to 100 K, and relaxed it. r²SCAN in VASP at 420 eV (PAW, Γ point, dipole correction) then relaxed it for up to 12 steps, towards 0.12 eV/Å. Atoms tagged 0 stayed where the potentials put them, and those tagged 2 moved as one body. A threshold shift is the vacuum step of a blank, which is the same stack with a layer of HfO₂, less this stack's. The learned potential is poor for open 4f shells, so it melted Y in place of Gd, and only the DFT relaxation tells the two apart. There Gd is trivalent, with its 4f electrons held in the core, so their levels are left out of the gap. The learned potential is poor for open 4f shells, so it melted Lu in place of Tm, and only the DFT relaxation tells the two apart. There Tm is trivalent, with its 4f electrons held in the core, so their levels are left out of the gap. Our DFT code has no PAW file of Eu, Gd or Yb with 4f in the core, so VASP calculated these cells. The undoped ones are our DFT code's.", "check_against_measurements": "This method missed its check: for six elements, differences between mean shifts were 0.32 V off, where 0.25 was allowed and predicting no change gives 0.44. That supports a large change's direction, and not its size. The other quantities are unchecked. Measured with Gd alone, in other stacks: about −0.35 V from a cap of unknown dose, though +0.11 V without the gate's silicon overlayer (Caraveo-Frescas et al., Applied Physics Letters, 2012). No measured shift was compared for Tm.", "limits": "There is no silicon channel, gate metal or fixed charge, and the layer was put at the interface by hand. The potentials have no explicit long-range electrostatics. PET-MAD's energies favour large dipoles more than r²SCAN's do, so it probably exaggerates differences between layers. The slab's free faces can set its gap. The melt's height is fixed by an assumed volume for each oxide, which the added thickness mostly repeats.", "note": "This is one small glass. Its step scatters from glass to glass by 0.6 to 1.2 V, depending on the layer, so only the mean of many is a prediction. A state's shares are of its weight inside VASP's PAW spheres, and another division would give other shares.", "caution": "Some of these results are doubtful; see the notes after them.", "zero_of_the_shifts": "The blank only adds HfO₂ to HfO₂, which should shift nothing, yet its vacuum step lies 0.26 ± 0.05 V from that of the stack with no layer, for an unknown cause. So the zero of these shifts is unsure by about that much, and those from the blank were mostly more negative than the measured ones.", "threshold_shift_of_all_cells_V": {"mean": -0.281, "standard_error": 0.082, "cells": 128, "mean_from_the_stack_with_no_layer": -0.016}, "r2SCAN": {"vacuum_step_hafnia_less_silica_eV": -1.235, "slab_gap_eV": 4.149, "highest_filled_state_shares": {"Si": 0.01, "O": 0.88, "Hf": 0.07, "Gd": 0.03, "Tm": 0.01}, "lowest_empty_state_shares": {"Si": 0.0, "O": 0.14, "Hf": 0.86, "Gd": 0.0, "Tm": 0.0}, "threshold_shift_V": -0.631, "largest_force_left_eV_per_angstrom": 0.108, "dopants": {"Gd": {"effective_coordination_number": 5.98, "oxygen_bond_angstrom": 2.311, "share_of_its_oxygens_on_Si": 0.3, "share_of_its_oxygens_on_Hf": 0.7}, "Tm": {"effective_coordination_number": 5.16, "oxygen_bond_angstrom": 2.218, "share_of_its_oxygens_on_Si": 0.5, "share_of_its_oxygens_on_Hf": 0.55}}, "Si_O_Si_bridges": 42, "oxygens_on_one_Si": 12, "O_O_bonds": 0}, "structure_from_the_learned_potentials": {"cell_angstrom": [10.5, 10.5, 29.0], "elements": "Si O O O O Si O Si O O O O O O O O Si O O O O Si Si O Si Si Si Si O O O O O O O O O Si O O O Si Si O O O Si O Si Si Si Si O O Si O O O O O O O Si Si O O Si Si O Si O O O O O O O Hf O O O O O O Hf Hf Hf Hf Hf Hf Hf O O Hf Hf Hf Hf Hf Hf Hf Hf Hf Hf O O O O O Hf O O O Hf O O Hf O O O O O O O O O O O O O Hf O O Hf O O O O O Hf O O O O O Gd Tm O Gd O O O O O O Gd Tm Gd O O Tm Tm O O O", "tags": "00000110011001011111111110001000100000011011111001110100100101001111111022111212111212111222212111111221221221112122111222122212221122221112211211111111111111111111", "positions_angstrom": [[9.438, 1.567, 7.366], [3.667, 6.087, 7.525], [10.252, 8.343, 5.745], [7.912, 2.169, 7.519], [0.241, 3.894, 8.647], [0.485, 6.994, 11.684], [2.086, 0.207, 12.654], [0.986, 3.529, 7.274], [6.335, 0.138, 7.28], [6.072, 5.935, 11.986], [7.173, 0.446, 10.919], [3.45, 8.221, 9.049], [4.907, 9.695, 5.388], [2.561, 2.917, 12.89], [9.073, 8.654, 8.245], [4.818, 4.099, 13.635], [3.258, 3.704, 14.109], [4.804, 1.241, 11.594], [9.078, 4.261, 10.72], [3.364, 8.921, 13.793], [1.724, 8.033, 11.965], [6.055, 7.119, 10.848], [10.031, 2.474, 15.046], [7.599, 4.165, 13.044], [10.167, 4.977, 9.735], [6.342, 1.71, 7.635], [2.511, 9.424, 8.458], [1.383, 8.343, 5.949], [9.928, 7.914, 10.828], [2.467, 2.821, 7.396], [5.47, 8.047, 7.329], [5.261, 2.635, 6.819], [6.701, 3.079, 10.94], [9.355, 0.16, 6.585], [1.267, 4.969, 6.6], [10.402, 2.577, 6.51], [9.43, 6.233, 8.985], [3.481, 10.419, 5.8], [10.253, 1.352, 8.76], [1.686, 10.256, 9.587], [5.292, 6.499, 9.549], [2.72, 5.62, 6.279], [1.499, 1.736, 12.601], [8.791, 2.049, 12.136], [5.695, 1.724, 9.104], [5.426, 8.402, 11.523], [8.087, 3.423, 11.677], [7.583, 8.795, 6.0], [6.082, 9.27, 6.465], [6.024, 1.623, 10.661], [1.9, 9.138, 13.149], [8.955, 7.658, 9.541], [2.229, 6.995, 5.515], [9.818, 10.482, 10.963], [9.071, 9.065, 6.656], [2.196, 9.582, 5.23], [0.624, 9.076, 14.16], [1.453, 8.596, 7.555], [3.56, 4.339, 5.612], [7.507, 7.55, 10.235], [3.37, 10.364, 7.441], [0.781, 5.68, 10.737], [4.518, 7.212, 8.338], [3.714, 2.834, 6.299], [0.377, 1.879, 13.784], [10.374, 6.611, 13.142], [8.525, 0.471, 11.827], [6.186, 4.977, 13.282], [3.188, 2.859, 15.496], [0.459, 0.726, 10.063], [1.016, 1.9, 11.058], [3.457, 1.497, 5.369], [0.557, 9.869, 21.744], [4.061, 2.095, 21.952], [2.173, 7.816, 16.256], [4.093, 8.806, 18.146], [7.388, 8.633, 18.126], [7.56, 0.623, 23.332], [5.849, 3.413, 19.886], [7.556, 9.868, 21.745], [5.994, 0.726, 19.662], [5.83, 5.92, 19.77], [2.335, 3.578, 20.197], [5.808, 7.029, 23.763], [7.588, 4.772, 19.532], [4.059, 0.621, 23.331], [9.801, 2.309, 18.382], [7.518, 9.926, 19.624], [2.276, 7.507, 18.299], [2.308, 8.46, 22.228], [9.309, 3.213, 22.248], [9.306, 4.587, 23.717], [2.309, 1.773, 23.767], [7.49, 0.398, 15.37], [5.808, 8.459, 22.228], [0.404, 9.972, 19.677], [2.433, 2.093, 17.3], [5.685, 2.341, 18.096], [5.778, 7.369, 18.294], [3.955, 4.797, 19.635], [4.244, 10.123, 19.65], [7.557, 5.879, 23.342], [4.058, 5.88, 23.342], [5.74, 8.694, 20.102], [9.307, 7.028, 23.763], [5.807, 9.834, 23.695], [8.102, 3.371, 17.992], [2.306, 4.587, 23.716], [5.809, 3.211, 22.249], [2.275, 6.135, 19.899], [6.022, 3.661, 16.541], [3.94, 1.154, 18.337], [0.558, 5.879, 23.341], [3.882, 3.585, 17.967], [4.056, 4.619, 21.763], [0.559, 0.623, 23.331], [0.484, 8.813, 18.042], [6.712, 0.888, 17.081], [9.124, 0.597, 19.208], [0.557, 4.621, 21.761], [5.808, 4.588, 23.716], [7.558, 4.621, 21.762], [2.285, 9.009, 19.988], [0.558, 2.098, 21.952], [9.311, 9.832, 23.696], [2.307, 7.029, 23.761], [10.117, 4.066, 15.339], [4.058, 7.343, 21.946], [0.557, 7.342, 21.944], [9.308, 8.458, 22.228], [7.37, 5.929, 17.762], [1.124, 1.036, 18.692], [2.31, 3.212, 22.248], [9.309, 1.771, 23.77], [7.558, 7.342, 21.945], [7.56, 2.097, 21.953], [0.876, 3.522, 18.017], [9.527, 3.331, 20.111], [0.704, 4.854, 19.599], [5.811, 1.772, 23.77], [2.309, 9.834, 23.696], [0.778, 6.139, 17.784], [9.275, 8.711, 20.119], [4.053, 9.868, 21.743], [9.055, 8.134, 14.089], [7.907, 4.596, 16.01], [3.917, 6.183, 18.048], [4.612, 5.256, 16.096], [2.69, 5.154, 14.63], [0.069, 1.623, 16.363], [5.336, 7.387, 16.327], [2.539, 0.3, 16.278], [5.788, 10.15, 14.599], [6.511, 5.686, 14.695], [9.212, 7.325, 17.972], [0.674, 9.892, 16.167], [4.093, 9.148, 15.871], [8.28, 10.113, 13.177], [8.421, 2.177, 15.018], [0.829, 5.958, 15.507], [4.907, 9.971, 12.66], [9.32, 5.835, 19.617], [9.319, 6.729, 15.79], [8.924, 9.6, 15.795]]}, "structure_after_r2SCAN": {"cell_angstrom": [10.5, 10.5, 29.0], "elements": "Si O O O O Si O Si O O O O O O O O Si O O O O Si Si O Si Si Si Si O O O O O O O O O Si O O O Si Si O O O Si O Si Si Si Si O O Si O O O O O O O Si Si O O Si Si O Si O O O O O O O Hf O O O O O O Hf Hf Hf Hf Hf Hf Hf O O Hf Hf Hf Hf Hf Hf Hf Hf Hf Hf O O O O O Hf O O O Hf O O Hf O O O O O O O O O O O O O Hf O O Hf O O O O O Hf O O O O O Gd Tm O Gd O O O O O O Gd Tm Gd O O Tm Tm O O O", "tags": "00000110011001011111111110001000100000011011111001110100100101001111111022111212111212111222212111111221221221112122111222122212221122221112211211111111111111111111", "positions_angstrom": [[9.438, 1.567, 7.366], [3.667, 6.087, 7.525], [10.252, 8.343, 5.745], [7.912, 2.169, 7.519], [0.241, 3.894, 8.647], [0.809, 7.074, 11.529], [2.413, 0.327, 12.421], [0.986, 3.529, 7.274], [6.335, 0.138, 7.28], [6.299, 6.011, 11.885], [7.252, 0.55, 10.949], [3.45, 8.221, 9.049], [4.907, 9.695, 5.388], [2.814, 3.056, 12.722], [9.073, 8.654, 8.245], [5.147, 4.152, 13.489], [3.585, 3.797, 13.934], [5.031, 1.564, 11.678], [9.418, 4.396, 10.847], [3.712, 9.061, 13.578], [2.004, 8.182, 11.7], [6.143, 7.191, 10.774], [10.384, 2.574, 14.885], [7.853, 4.218, 12.982], [10.331, 5.066, 9.694], [6.342, 1.71, 7.635], [2.511, 9.424, 8.458], [1.383, 8.343, 5.949], [10.04, 7.894, 10.844], [2.467, 2.821, 7.396], [5.47, 8.047, 7.329], [5.261, 2.635, 6.819], [7.034, 3.211, 10.755], [9.355, 0.16, 6.585], [1.267, 4.969, 6.6], [10.402, 2.577, 6.51], [9.43, 6.233, 8.985], [3.481, 10.419, 5.8], [10.253, 1.352, 8.76], [1.737, 10.291, 9.565], [5.364, 6.518, 9.511], [2.72, 5.62, 6.279], [1.793, 1.838, 12.435], [9.008, 2.091, 12.052], [5.74, 1.768, 9.117], [5.481, 8.478, 11.396], [8.361, 3.497, 11.626], [7.583, 8.795, 6.0], [6.082, 9.27, 6.465], [6.193, 1.824, 10.64], [2.261, 9.255, 12.906], [9.037, 7.68, 9.55], [2.229, 6.995, 5.515], [9.942, 10.486, 10.921], [9.071, 9.065, 6.656], [2.196, 9.582, 5.23], [0.998, 9.181, 13.937], [1.453, 8.596, 7.555], [3.56, 4.339, 5.612], [7.596, 7.662, 10.226], [3.37, 10.364, 7.441], [1.064, 5.826, 10.491], [4.518, 7.212, 8.338], [3.714, 2.834, 6.299], [0.708, 1.9, 13.652], [10.879, 6.649, 13.037], [8.672, 0.534, 11.766], [6.468, 5.073, 13.171], [3.545, 2.978, 15.329], [0.546, 0.783, 10.029], [1.159, 1.986, 10.943], [3.457, 1.497, 5.369], [1.079, 10.089, 21.496], [4.583, 2.315, 21.704], [2.646, 7.897, 16.046], [4.568, 8.972, 17.955], [7.848, 8.837, 17.903], [8.082, 0.843, 23.085], [6.354, 3.611, 19.667], [8.078, 10.089, 21.498], [6.485, 0.916, 19.473], [6.326, 6.113, 19.563], [2.843, 3.769, 19.958], [6.33, 7.25, 23.516], [8.071, 4.97, 19.306], [4.581, 0.841, 23.083], [10.273, 2.495, 18.183], [8.012, 10.135, 19.385], [2.752, 7.678, 18.093], [2.83, 8.68, 21.98], [9.831, 3.433, 22.0], [9.829, 4.807, 23.47], [2.832, 1.993, 23.52], [7.885, 0.485, 15.235], [6.331, 8.68, 21.98], [0.906, 10.164, 19.446], [2.903, 2.261, 17.17], [6.164, 2.509, 17.912], [6.265, 7.55, 18.076], [4.45, 4.996, 19.421], [4.754, 10.296, 19.43], [8.08, 6.1, 23.095], [4.58, 6.1, 23.094], [6.253, 8.894, 19.877], [9.83, 7.249, 23.516], [6.329, 10.054, 23.447], [8.593, 3.57, 17.78], [2.828, 4.807, 23.469], [6.332, 3.432, 22.001], [2.753, 6.321, 19.681], [6.469, 3.798, 16.355], [4.438, 1.328, 18.14], [1.08, 6.099, 23.093], [4.358, 3.772, 17.762], [4.578, 4.84, 21.515], [1.081, 0.843, 23.084], [1.006, 9.018, 17.809], [7.198, 1.045, 16.955], [9.621, 0.775, 18.967], [1.079, 4.841, 21.514], [6.33, 4.808, 23.469], [8.081, 4.842, 21.514], [2.782, 9.194, 19.769], [1.081, 2.318, 21.705], [9.833, 10.052, 23.448], [2.829, 7.249, 23.514], [10.5, 4.171, 15.115], [4.581, 7.563, 21.699], [1.079, 7.563, 21.697], [9.831, 8.679, 21.981], [7.832, 6.112, 17.561], [1.605, 1.269, 18.546], [2.832, 3.432, 22.0], [9.831, 1.992, 23.522], [8.08, 7.563, 21.698], [8.082, 2.318, 21.706], [1.351, 3.705, 17.78], [10.043, 3.527, 19.888], [1.192, 5.041, 19.362], [6.333, 1.992, 23.523], [2.832, 10.054, 23.449], [1.255, 6.315, 17.592], [9.778, 8.92, 19.882], [4.576, 10.088, 21.496], [9.426, 8.197, 13.877], [8.325, 4.759, 15.811], [4.408, 6.378, 17.883], [4.975, 5.385, 15.928], [3.052, 5.263, 14.423], [0.42, 1.751, 16.215], [5.798, 7.553, 16.139], [2.932, 0.475, 16.147], [6.13, 10.366, 14.488], [6.83, 5.831, 14.54], [9.683, 7.528, 17.76], [1.07, 10.078, 15.92], [4.491, 9.301, 15.684], [8.46, 10.163, 13.098], [8.786, 2.251, 14.844], [1.245, 6.096, 15.287], [5.3, 10.166, 12.524], [9.806, 6.01, 19.394], [9.715, 6.817, 15.579], [9.345, 9.689, 15.6]]}, "notes_on_the_results": {"known_limit": "Where our DFT code holds a lanthanide's 4f shell in the core, it uses pslibrary's PAW files with an added f projector. That projector was set by agreement with VASP, so a repeat in VASP isn't wholly independent. "}, "run_times": ["melt and quench of 2 cells with the learned potential PET-MAD, 64 runs (164 atoms): 3,252 to 5,712 s each on 4 vCPUs (AMD EPYC, Intel Xeon).", "r²SCAN relaxation in VASP, 128 runs (164 atoms): 1,380 to 11,804 s each on 16 vCPUs (AMD EPYC, Intel Xeon).", "HSE06 single point in VASP, 4 runs (164 atoms): 1,364 to 2,276 s each on 16 vCPUs (AMD EPYC)."]}